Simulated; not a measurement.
{"formula": "Ba2InAlO5", "space_group": "Imma", "property": "refractive index and optical absorption", "method": {"name": "r²SCAN by independent particles, moved to HSE06's gap, without excitons, local fields, phonons or spin–orbit coupling", "program": "dft", "known_error": "In our tests on 54 crystals with direct gaps over 1.2 eV, it missed the refractive index measured below the gap by 3% on average, while Abbe numbers were about a quarter too high, and absorption near the edge was often only half the measured."}, "notes": ["The onsets share the error of HSE06's gap. In our tests on 31 oxides and halides of Zn, Cd, Ga, In, Ge, Sn or Sb, HSE06's gap was nearly always narrower than the measured one, by 0.55 eV on average.", "The remaining notes are on the crystal's structure and ground state.", "The gap of an oxide of Zn, Cd, In or tetravalent Sn in r²SCAN is often half the real one."], "caution": "The crystal's structure or ground state is in some doubt; see the notes after the results.", "structure": {"cell": {"a": 5.86, "b": 15.33, "c": 6.135}, "sites": [["Ba", "8h", 0, 0.1199, 0.5138], ["In", "4a", 0, 0, 0], ["Al", "4e", 0, 0.25, 0.0803], ["O", "4c", 0.25, 0.25, 0.25], ["O", "8g", 0.25, 0.0098, 0.25], ["O", "8h", 0, 0.1504, 0.9407]], "relaxed_in": "r²SCAN", "starting_structure": "a guess, made by putting other elements into another crystal's structure, and relaxing or resizing it with learned potentials"}, "values": {"refractive_index_at_long_wavelengths": 1.9, "electronic_permittivity": 3.6, "refractive_index_at_589_nm": 1.93, "refractive_index_at_589_nm_by_polarisation": {"along a": 1.93, "along b": 1.92, "along c": 1.95}, "birefringence_at_long_wavelengths": 0.03, "birefringence_at_589_nm": 0.032, "abbe_number": 35, "onset_of_direct_absorption_at_1_per_μm_eV": 4.15, "onset_above_band_gap_eV": 0.9, "onset_of_direct_absorption_at_10_per_μm_eV": 5.24, "direct_absorption_at_589_nm_per_μm": 0, "efficiency_of_an_ideal_solar_cell_0.5_μm_thick_by_direct_absorption_percent": 0.0}, "ground_state": {"method": "r²SCAN", "program": "dft", "energy_above_hull_meV_per_atom": 0, "magnetic_order": "none"}, "notes_on_the_results": {"notes": ["Every transition is moved up by 0.81 eV, which makes the least direct gap 3.25 eV, as in HSE06. That is also its band gap.", "The transition across r²SCAN's least direct gap, at Γ, is forbidden or nearly so: its Kane energy 2|p|²/m is under 0.01 eV. The first transition at that point whose mean Kane energy is 1 eV or more lies 0.82 eV higher.", "Direct absorption that is under 1 per μm, but can still matter in a thick piece, begins at the least direct gap of 3.25 eV.", "Some polarisation reaches 1 per μm at 4.08 eV, and at 4.38 eV all of them do, a spread of 0.30 eV. By axis, it is first reached at 4.08 eV along a, 4.38 eV along b and 4.38 eV along c.", "Up to 10 eV, the mean ε₂, smoothed by 0.1 eV, has a peak of 5.1 at 8.4 eV.", "The remaining notes are on the crystal's structure and ground state.", "Learned potentials relaxed some other structures of this formula and put them higher, and DFT didn't calculate them, so one may still be lower."]}, "run_times": {"this_property": ["HSE06 single point (18 atoms, 32 k-points): 16 s on 16 vCPUs (AMD EPYC).", "r²SCAN single point with independent-particle optics, 2 runs (18 atoms, 64 k-points): 13 s (1 k-point for the optics, 47 empty bands) and 8.5 min (78 empty bands, k·p interpolation between the k-points) on 4 vCPUs (AMD EPYC).", "Together these used 39 vCPU-minutes."]}}